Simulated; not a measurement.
{"formula": "Cs2Ag2BaI6", "space_group": "C2/m", "property": "relaxed structure and formation energy", "method": {"name": "r²SCAN+rVV10", "program": "our DFT code"}, "notes": ["The values with spin–orbit coupling rest on a further run, with no atom moved. All the others leave it out. In our tests on six compounds, our DFT code and VASP differed by 0.01 eV per atom on average in the coupling's effect on the formation energy.", "The hull is built from a list of measured and predicted phases of these elements, in the same method. Most of those were relaxed by a learned potential and then loosely by DFT, which in a few left the potential's cell as it was.", "In our tests the cohesive energies of 22 transition metals missed by 0.4 eV per atom on average, and a compound carries its elements' errors in proportion.", "A label such as I1 counts that element's sites, in the structure's order.", "Our list of phases has no other structure of this formula, so none was compared.", "r²SCAN+rVV10 puts Cu's and Ag's filled d levels too high, so such a compound's gap is typically 1 to 2 eV too narrow, and can close."], "caution": "Some of these results are doubtful; see the notes after them.", "values": {"formation_energy_eV_per_atom": -1.248, "energy_above_hull_meV_per_atom": 88, "cohesive_energy_eV_per_atom": 2.96, "band_gap_eV": 2.91, "gap_is_direct": false, "least_direct_gap_eV": 3.07, "density_g_per_cm3": 4.39, "volume_Å3_per_atom": 47.45, "magnetic_order": "none", "formation_energy_with_spin_orbit_eV_per_atom": -1.234, "band_gap_with_spin_orbit_eV": 2.84, "least_direct_gap_with_spin_orbit_eV": 2.92, "dimensions_of_bonding": 3, "is_polar": false, "nearest_neighbours_Å": {"Ag–I": 2.72, "Ba–I": 3.38, "Cs–I": 3.82}, "neighbours": {"Cs": "7 I (5 at 3.82 to 3.92 and 2 at 4.49 Å) [3 more I at 4.98 to 5.08 Å]", "Ag": "3 I (1 at 2.72 and 2 at 2.78 Å) and 1 Ag at 2.87 Å [AgI₃, with angles of 101 and 126°]", "Ba": "6 I (2 at 3.38 and 4 at 3.39 Å) [BaI₆ octahedron, angles 81 to 99°]", "I1": "1 Ag at 2.72 Å, 1 Ba at 3.38 Å and 3 Cs (1 at 3.82 and 2 at 4.49 Å)", "I2": "1 Ag at 2.78 Å, 1 Ba at 3.39 Å and 2 Cs at 3.84 and 3.92 Å"}, "lowest_mixture_of_other_formulas": [{"formula": "CsAg2I3", "space_group": "Pnma", "share_of_atoms": 0.455, "formation_energy_eV_per_atom": -0.788, "structure_is_from": "the Materials Project"}, {"formula": "CsBa2I5", "space_group": "P2_1/c", "share_of_atoms": 0.364, "formation_energy_eV_per_atom": -2.039, "structure_is_by_analogy": true}, {"formula": "Cs2AgI3", "space_group": "Pnma", "share_of_atoms": 0.182, "formation_energy_eV_per_atom": -1.296, "structure_is_from": "the Materials Project"}], "energy_above_that_mixture_meV_per_atom": 88}, "structure": {"cell": {"a": 15.662, "b": 8.697, "c": 8.8, "beta": 119.44}, "sites": [["Cs", "4i", 0.2411, 0, 0.712], ["Ag", "4i", 0.4442, 0, 0.313], ["Ba", "2a", 0, 0, 0], ["I", "4i", 0.2446, 0, 0.1497], ["I", "8j", 0.062, 0.2539, 0.3309]], "relaxed_in": "r²SCAN+rVV10", "before_relaxation": {"source": "a calculated one from the Alexandria database", "space_group": "C2/m", "cell": {"a": 14.957, "b": 9.027, "c": 9.828, "beta": 116.64}, "sites": [["Cs", "4i", 0.2129, 0, 0.679], ["Ag", "4i", 0.4549, 0, 0.2411], ["Ba", "2a", 0, 0, 0], ["I", "4i", 0.2489, 0, 0.0907], ["I", "8j", 0.0641, 0.2398, 0.3082]]}}, "notes_on_the_results": {"notes": ["DFT reaches this structure both by itself and after a learned potential has taken the relaxation's first steps. No distortion of lower symmetry was looked for, except any that an order of spins or orbitals brings, so the crystal may be unstable against one.", "The crystal's relaxation moved far from the starting structure.", "Through its 3 I, Ag shares corners with 3 Ba. Through its 6 I, Ba shares corners with 6 Ag. That count leaves out Cs.", "The formation energy is relative to bcc Cs, fcc Ag, bcc Ba and solid I₂.", "No moments survive from a start with parallel spins.", "The band gap is indirect, from the zone-boundary point k = (0, 0, 0.5) to Γ. The least direct gap lies at a point near k = (0.08, 0, −0.04). Here k is in the reciprocal axes of the conventional cell."], "on_the_method": {"known_error": "On compounds with a large volume per atom in our tests, it missed measured formation enthalpies by 0.06 eV per atom and volumes by 1.7% on average. Its competing phases and elements may have used any of our builds. Put on one zero, their energies agreed within 0.13 meV per atom in nine of ten, but about one magnetic run in fifty ended in another state."}}, "run_times": {"relaxation_and_ground_state": ["The learned potential PET-MAD, first guess at the structure, which DFT may not use (11 atoms): 16 s on 4 vCPUs (AMD EPYC).", "Our DFT code, r²SCAN+rVV10 single point, 3 runs (11 atoms): from 15 s (16 k-points) to 29 s (3×3×3 k-mesh, spin-polarised) on 4 vCPUs (Intel Xeon), summing to 70 s.", "Our DFT code, r²SCAN+rVV10 relaxation, 4 runs (11 atoms): from 8 s (16 k-points, 2 steps) to 44 s (72 k-points, 2 steps) on 16 vCPUs (Intel Xeon), summing to 90 s.", "Our DFT code, r²SCAN+rVV10 single point with band energies, 2 runs (11 atoms, 3×3×3 k-mesh): 18 s (bands at 26 k-points) and 21 s (bands at 65 k-points) on 16 vCPUs (Intel Xeon).", "Our DFT code, r²SCAN+rVV10 single point with band energies (11 atoms, 3×3×3 k-mesh, bands at 15 k-points): 35 s on 4 vCPUs (Intel Xeon).", "Our DFT code, r²SCAN+rVV10+SOC single point with band energies (11 atoms, 16 k-points, bands at 12 k-points): 31 s on 16 vCPUs (Intel Xeon).", "Together these used 51 vCPU-minutes."]}}